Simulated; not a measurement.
{"formula": "C7H10N2O5", "space_group": "P2_1", "property": "orbital make-up of the electronic states", "method": {"name": "r²SCAN+rVV10, with Löwdin's projections of the states", "program": "our DFT code", "known_error": "In our tests on 61 crystals, our DFT code and VASP agreed within 0.05 eV on a centre and 1 point on a share nine times in ten, but another choice of orbitals often changes a share by 10 to 60% of itself, and typically moves a centre by 0.1 eV, or by 0.3 for an early metal's d and 0.7 for a metal's p."}, "notes": ["Our DFT code projects the states on free atoms' orbitals, made orthogonal by Löwdin's method, and our own script averages over energy, so counts and shares are approximate.", "A shell's centre is the mean energy of the middle 80% of its filled states, over all its element's atoms, and its marks are the means around their 10% and 90% points. Its count includes its share of the bonds, so a formally empty shell has one too.", "What a shell has below the lowest energy that is counted, as in the 2s bands of N, O and F, is left out, so its count can be short.", "Energies are from the valence-band top, and states are counted down to −12 eV. A shell may have gaps between its marks, so its centre is a mean and needn't be a level. Weight in a distant band can pull a mark far out, and the centre too.", "The shares of the highest filled and the lowest empty state are means over any states that are degenerate with them. Those within 0.3 eV can differ, since a flatter band nearby can outweigh that state.", "The rest of the states lies in shells that aren't named, such as most elements' outer s, or in no orbital, as between the atoms.", "The remaining notes are on the crystal's structure and ground state.", "In a crystal of molecules, the gap in r²SCAN+rVV10 was typically 35 to 45% narrower than by G₀W₀ in our tests."], "structure": {"cell": {"a": 6.79, "b": 6.375, "c": 9.098, "beta": 100.21}, "sites": [["C", "2a", 0.1717, 0, 0.3192], ["C", "2a", 0.1845, 0.8599, 0.4571], ["C", "2a", 0.2082, 0.8823, 0.1797], ["C", "2a", 0.2378, 0.0385, 0.064], ["C", "2a", 0.2507, 0.0224, 0.9098], ["C", "2a", 0.2737, 0.244, 0.0939], ["C", "2a", 0.2883, 0.346, 0.2412], ["H", "2a", 0.0231, 0.0718, 0.297], ["H", "2a", 0.0802, 0.7804, 0.1424], ["H", "2a", 0.1522, 0.4306, 0.2538], ["H", "2a", 0.2223, 0.5193, 0.5602], ["H", "2a", 0.2496, 0.8747, 0.7229], ["H", "2a", 0.2991, 0.3465, 0.6867], ["H", "2a", 0.3139, 0.2411, 0.4589], ["H", "2a", 0.3411, 0.7827, 0.2064], ["H", "2a", 0.415, 0.4527, 0.2657], ["H", "2a", 0.4617, 0.109, 0.3628], ["O", "2a", 0.0816, 0.6966, 0.4433], ["O", "2a", 0.2265, 0.8486, 0.8305], ["O", "2a", 0.2987, 0.9226, 0.5737], ["O", "2a", 0.3049, 0.3508, 0.9737], ["O", "2a", 0.3357, 0.4283, 0.6031], ["N", "2a", 0.2896, 0.2067, 0.854], ["N", "2a", 0.3192, 0.1752, 0.3542]], "relaxed_in": "r²SCAN+rVV10", "starting_structure": "a measured one from the Crystallography Open Database"}, "values": {"filled_shells": {"C 2p": {"electrons_per_atom": 2.5, "centre_eV": -5.18, "lower_mark_eV": -9.3, "upper_mark_eV": -1.2}, "H 1s": {"electrons_per_atom": 0.5, "centre_eV": -5.93, "lower_mark_eV": -9.7, "upper_mark_eV": -2.6}, "O 2p": {"electrons_per_atom": 4.7, "centre_eV": -3.58, "lower_mark_eV": -8.0, "upper_mark_eV": -0.5}, "N 2p": {"electrons_per_atom": 3.5, "centre_eV": -5.16, "lower_mark_eV": -9.4, "upper_mark_eV": -0.5}}, "shares_within_0.3_eV_of_the_valence_band_top_percent": {"O 2p": 45, "C 2p": 28, "N 2p": 22, "H 1s": 3, "the rest": 1}, "shares_within_0.3_eV_of_the_conduction_band_bottom_percent": {"C 2p": 54, "N 2p": 17, "O 2p": 16, "H 1s": 7, "the rest": 6}, "shares_of_the_highest_filled_state_percent": {"O 2p": 50, "C 2p": 35, "N 2p": 10, "H 1s": 4, "the rest": 2}, "shares_of_the_lowest_empty_state_percent": {"C 2p": 54, "N 2p": 18, "O 2p": 15, "H 1s": 6, "the rest": 6}}, "ground_state": {"method": "r²SCAN+rVV10", "program": "our DFT code", "energy_above_hull_meV_per_atom": 235, "magnetic_order": "none"}, "run_times": {"this_property": ["Our DFT code, r²SCAN+rVV10 single point with density of states (48 atoms, 48 k-points, 567-point k-mesh for the density of states): 69 s on 16 vCPUs (AMD EPYC)."]}}